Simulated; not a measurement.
{"material": "amorphous Al₅₆Lu₃₃Si₁₁ oxynitride with 50% N", "nominal_atomic_percent": {"Al": 24.96, "Lu": 14.71, "N": 27.72, "O": 27.72, "Si": 4.9}, "how_its_cells_were_made": "The learned potential PET-MAD-S 1.6 cooled 6 melts of about 101 atoms (starting temperature 3600 to 4100 K) at 80 to 90 K/ps, with its pressure corrected to DFT's, to 45% of their starting temperature, and then to 300 K in a few ps. VASP, in r²SCAN+rVV10 without spin, then relaxed each glass's atoms and volume at 0 K. Springs kept the hot anions from pairing. So fast a quench leaves more disorder than a real glass has, and the composition may really crystallise or unmix.", "cell": "Number 2 of 6. One cell's values scatter about the glass's.", "atoms_in_the_cell": {"Al": 25, "Lu": 15, "N": 28, "O": 28, "Si": 5}, "structure": {"method": "A learned potential's quench, last relaxed in r²SCAN+rVV10 by our DFT code.", "cubic_cell_side_angstrom": 10.719, "positions_angstrom": {"Al": [[2.04, 1.77, 8.63], [0.44, 1.51, 4.53], [3.27, 4.73, 8.34], [9.06, 4.9, 8.11], [4.62, 0.45, 6.85], [3.18, 2.94, 6.07], [1.23, 5.68, 2.09], [10.07, 5.65, 5.23], [10.08, 6.98, 10.68], [1.75, 9.92, 9.86], [6.13, 2.13, 5.16], [9.07, 7.06, 2.76], [0.67, 3.69, 7.01], [0.75, 4.24, 10.08], [7.18, 5.01, 6.37], [2.98, 0.41, 3.92], [4.47, 2.04, 9.18], [9.0, 7.77, 6.21], [4.47, 4.98, 4.93], [8.03, 4.15, 3.66], [4.86, 9.43, 9.26], [9.02, 2.94, 5.79], [2.23, 6.26, 5.52], [10.19, 8.88, 4.02], [5.39, 10.16, 3.93]], "Lu": [[10.68, 9.74, 1.3], [5.39, 7.94, 6.21], [8.65, 4.56, 0.72], [8.53, 1.06, 3.02], [5.84, 6.73, 3.11], [0.88, 9.76, 6.7], [3.95, 4.85, 0.68], [8.4, 9.06, 8.83], [9.08, 1.64, 9.38], [1.32, 2.18, 1.33], [7.93, 10.7, 6.0], [7.48, 9.47, 1.18], [2.83, 8.08, 3.11], [4.0, 0.53, 1.03], [0.89, 6.82, 8.17]], "N": [[2.9, 1.96, 2.86], [5.99, 7.84, 1.34], [1.67, 3.64, 8.55], [8.39, 7.69, 10.66], [4.71, 3.89, 9.27], [4.42, 4.89, 2.99], [5.04, 2.71, 1.49], [6.56, 5.49, 10.63], [3.92, 9.95, 2.8], [10.22, 6.18, 1.62], [3.35, 9.01, 10.16], [8.76, 5.92, 6.59], [9.67, 7.21, 4.49], [1.79, 4.34, 0.95], [9.66, 3.26, 7.48], [10.15, 5.51, 9.49], [2.78, 6.22, 9.39], [3.55, 1.78, 7.52], [7.33, 3.54, 5.27], [7.91, 3.07, 2.21], [3.3, 4.84, 6.42], [8.95, 9.14, 2.67], [0.84, 8.17, 10.29], [9.43, 1.37, 5.06], [7.26, 2.9, 10.26], [1.07, 0.23, 8.52], [4.54, 3.0, 4.77], [6.72, 0.66, 4.17]], "O": [[7.47, 8.56, 6.74], [0.03, 1.2, 2.74], [5.9, 5.89, 5.6], [9.77, 9.49, 5.6], [9.12, 10.48, 10.64], [4.19, 0.02, 5.21], [1.66, 0.08, 0.71], [10.31, 2.98, 10.71], [0.95, 8.94, 3.09], [7.77, 5.78, 2.93], [4.68, 9.53, 7.51], [2.96, 1.85, 10.2], [2.63, 6.92, 1.31], [6.87, 0.77, 1.32], [6.23, 8.26, 9.39], [7.18, 4.61, 8.13], [1.53, 0.17, 4.93], [0.71, 5.41, 6.37], [5.99, 8.55, 4.33], [6.17, 1.26, 6.73], [1.57, 6.04, 3.82], [3.8, 7.01, 4.79], [9.7, 4.14, 4.42], [5.14, 0.44, 9.72], [8.43, 0.25, 8.01], [1.81, 7.8, 6.45], [1.39, 2.72, 5.66], [10.04, 8.21, 7.72]], "Si": [[6.69, 2.4, 1.15], [2.53, 7.54, 10.45], [4.22, 3.1, 3.01], [6.36, 4.21, 9.53], [6.72, 7.18, 10.67]]}}, "density": {"method": "The volume that VASP's r²SCAN+rVV10 gave after the learned potential's quench.", "known_error": "It was 4% from the measured density (root mean square) in 45 oxide glasses and dense films.", "g_per_cm3": 5.77}, "thermal_conductivity": {"method": "Calculated by the harmonic theory of Allen and Feldman, in r²SCAN+rVV10 without spin, by our plane-wave PAW DFT code. That relaxed the cell's atoms again at its volume, to 0.003 eV/Å, and found its force constants by perturbation theory, at 500 eV and Γ. They were interpolated to 4×4×4 wavevectors, with the long-ranged forces of the Born charges. A mode's diffusivity sums its couplings to the others by the heat flux, and we gave that sum's delta function a Gaussian's standard deviation of 1.4 meV, which is four spacings of the lower half of the modes. The modes have Bose–Einstein statistics, and the structure is frozen at every temperature. Anharmonicity, the long free paths of sound waves, any electrons' heat and a film's interfaces are left out.", "known_error": "It usually reads low, and it failed its check on films. For about 55 bulk oxide glasses at room temperature, it gave a median 0.8 of the measured value, and 0.65 to 1.1 for eight in ten. About a quarter of those were measured as diffusivities, which we multiplied by our own heat capacities. For 19 oxide and nitride films the median was 0.8 too, but that range was 0.5 to 1.6, and it predicted the changes between one laboratory's films no better than assuming none. In–Zn and In–Ga–Zn oxides read 0.45 to 0.75, and no oxide of Hf or Zr could be checked. Other temperatures are nearly unchecked, and the cold values can be much lower still, as Si₃N₄'s was at 100 K.", "at_300_k_w_per_m_k": 0.835, "along_x_y_and_z_at_300_k_w_per_m_k": [0.844, 0.826, 0.833], "by_temperature_w_per_m_k": {"100 K": 0.324, "150 K": 0.502, "200 K": 0.645, "250 K": 0.754, "300 K": 0.835, "400 K": 0.94, "500 K": 1.0, "600 K": 1.04}}, "dielectric_response": {"method": "Perturbation theory in r²SCAN+rVV10 by our DFT code, on a shifted 2×2×2 mesh, with the ions' part from the harmonic modes at Γ. One soft mode can dominate that part in a cell.", "known_error": "These weren't themselves checked against measurements. In 356 oxide cells both constants were a median 2% above those of a method in VASP, whose static constant erred by about 25% against measured oxides. That one was 1.6 to 1.8 times too high for five of nine films with much La or Zr, and only 0.4 to 0.6 of the four highest measured constants, those of Nb₂O₅, SrTa₂O₆, LaLuO₃ and a bismuth borate.", "electronic_dielectric_constant": 4.11, "static_dielectric_constant": 13.8, "mean_born_charges_e": {"Al": 2.66, "Lu": 3.55, "N": -2.56, "O": -2.27, "Si": 3.05}}, "run_times": ["r²SCAN+rVV10 relaxation, perturbation theory with a field and Allen–Feldman sums in our DFT code (101 atoms): 498 s on 16 vCPUs (AMD EPYC)."]}